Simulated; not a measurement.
{"formula": "VP2O7", "space_group": "C2/c", "property": "magnetic ordering temperature, exchange couplings and magnons", "method": {"name": "r²SCAN+U (U = 1 eV on V) fit to collinear orders' energies, with a classical Monte Carlo", "program": "The DFT code and UppASD 6.0.2", "known_error": "On oxides and fluorides with a U it was mostly too low, and came within a quarter of the measured ordering temperature for 7 of 9 in our first test but only 1 of 11 in a second, where it gave 0.1 to 2 times the measured one, and it was far too high for a ferromagnetic iodide."}, "notes": ["These values belong to the calculated collinear order, which may well not be the real one, and another order would have others.", "The couplings are from the energies of collinear orders, with the relaxed crystal held. 16 runs were made, in cells of up to 40 atoms. The k-meshes have 20 to 40 points.", "The magnons are from linear spin-wave theory without anisotropy.", "The Curie–Weiss temperature is much rougher than an ordering temperature, and can have the wrong sign where couplings compete.", "A coupling's neighbours are the number of such pairs that an atom of its first site has, on average.", "With the same couplings, quantum spins S would have mean-field and Curie–Weiss temperatures (S + 1)/S times as large as these classical ones.", "With a U the couplings and magnons may still be too strong. Classical spins order too low, which can hide that in the temperature.", "The remaining notes are on the crystal's structure and ground state.", "A real form can lie above another if it is made at high pressure or temperature. DFT can also misrank two forms, as r²SCAN puts rutile above anatase, and hcp Co above bcc.", "r²SCAN+U can choose the wrong magnetic order, or give one to a crystal that really has none.", "A U can give moments to a compound with one d electron that really has none, as it does the metal SrVO₃, and VO₂, whose ions really pair."], "caution": "The crystal's structure or ground state is in some doubt; see the notes after the results.", "values": {"neel_temperature_K": 1.2, "mean_field_temperature_K": 2.1, "curie_weiss_temperature_K": -0.75, "model_keeps_the_order": true, "magnon_bandwidth_meV": 1.4, "fastest_magnon_speed_km_per_s": 0.54, "slowest_magnon_speed_km_per_s": 0.23, "mean_spins_with_what_they_induce_μB": {"V": 1.0}, "chief_couplings": [{"pair": "V–V", "distance_Å": 4.17, "neighbours": 2, "spins": "parallel", "J_meV": 0.08}, {"pair": "V–V", "distance_Å": 5.2, "neighbours": 2, "spins": "opposed", "J_meV": 0.01}, {"pair": "V–V", "distance_Å": 5.23, "neighbours": 2, "spins": "opposed", "J_meV": -0.19}, {"pair": "V–V", "distance_Å": 6.08, "neighbours": 2, "spins": "opposed", "J_meV": -0.02}, {"pair": "V–V", "distance_Å": 7.35, "neighbours": 2, "spins": "opposed", "J_meV": 0.01}, {"pair": "V–V", "distance_Å": 7.83, "neighbours": 4, "spins": "parallel", "J_meV": 0.01}]}, "structure": {"cell": {"a": 15.099, "b": 4.168, "c": 9.561, "beta": 126.42}, "sites": [["V", "4e", 0, 0.2549, 0.25], ["P", "8f", 0.1707, 0.0047, 0.1514], ["O", "4e", 0, 0.6366, 0.25], ["O", "8f", 0.0884, 0.1685, 0.1635], ["O", "8f", 0.1339, 0.1552, 0.4857], ["O", "8f", 0.2362, 0.2463, 0.8073]], "relaxed_in": "r²SCAN+U (U = 1 eV on V)", "starting_structure": "a measured one from the Crystallography Open Database"}, "measured": ["The measured magnetic order is antiferromagnetic, at 1.65 K, by ³¹P NMR, on a polycrystal (Kikuchi et al., arXiv:cond-mat/0102365, 2001).", "The measured Néel temperature is 1.93 K, from the ³¹P NMR relaxation rate, on a polycrystal (Kikuchi et al., arXiv:cond-mat/0102365, 2001).", "A real order can be non-collinear, or repeat over a longer distance than any of the few arrangements that are calculated."], "ground_state": {"method": "r²SCAN+U", "program": "dft", "energy_above_hull_meV_per_atom": 20, "magnetic_order": "antiferromagnetic", "kind_of_order_is_decided_in_this_method": false}, "notes_on_the_results": {"notes": ["They are fitted to E = −Σ J e·e over pairs of unit vectors, so a positive J favours parallel spins. There are 7 couplings, out to 8.2 Å, which take in those of longer bonds. Of the couplings, 1 is too small to tell from none, and taken as none. The fit has no separate term for 3 bonds within that reach. The fit misses the energies by 0.00 meV per spin, where those energies span 0.55 meV per spin.", "All of one atom's couplings add up to: V +0.54 meV. In such a sum each counts as positive where it favours this order. In the model, parallel spins lie 0.37 meV per spin above this order, with the structure held.", "In the model this order is stable against every small turn, so no spiral, canting or other order lies lower.", "The remaining notes are on the crystal's structure and ground state.", "The crystal lies 20 meV per atom above another structure of this formula, one from Alexandria in space group P-1.", "The magnetic order is undecided, since the lowest states are too close to rank with confidence.", "The gap depends on the order: in r²SCAN+U and on the same k-points, another state, with a net moment of 1.0 μB per formula unit, has a gap that is 0.15 eV narrower."]}, "run_times": {"this_property": ["r²SCAN+U single point, 2 runs (20 atoms, 40 k-points, spin-polarised): 21 to 27 s each on 4 vCPUs (AMD EPYC).", "r²SCAN+U single point, 14 runs (40 atoms, spin-polarised): from 9 s (20 k-points) to 27 s (3×3×3 k-mesh) on 16 vCPUs (AMD EPYC), summing to 3.5 min.", "UppASD, classical Heisenberg Monte Carlo temperature scan with the model's ground state and spin waves (2 spins and 14 couplings per cell, supercells of some thousands of spins): 22 s on 16 vCPUs (AMD EPYC).", "Together these used 65 vCPU-minutes."]}}